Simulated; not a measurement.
{"formula": "HfGe2", "space_group": "Cmcm", "property": "Seebeck coefficient against doping and temperature", "of": {"carriers": "holes"}, "method": {"name": "Boltzmann equation at a constant relaxation time, on r²SCAN's bands with spin–orbit coupling", "program": "The DFT code and BoltzTraP2 26.3.1", "known_error": "In our tests on six undoped semimetals at 300 K, it had the wrong sign in four, and missed the measured coefficients by 9 to 177 μV/K. In later tests with the DFT code on ScAs and WSi₂, whose bands overlap by over 1 eV, it had the right signs, and missed their small coefficients by up to 7 μV/K. Our only test on a doped crystal whose bands overlap by over 0.1 eV in r²SCAN was Cu₃SbSe₄, which is really a semiconductor, and there it missed measured coefficients by up to 340 μV/K."}, "notes": ["Each mass is that of one parabolic band with as many holes and the same conductivity or Seebeck coefficient. Those are of the holes alone, and count the undoped crystal's own among them.", "The values without an axis are for grains of all orientations side by side.", "While one sign of carrier conducts, the coefficient depends on how the relaxation time changes with energy, and not on its length. The second set of values has scattering in proportion to the density of states, which in doped crystals missed measurements by more, nearly always falling short, and sometimes had the wrong sign. Among undoped semimetals it had the measured sign in CoSi, NbP, NbAs, TaAs and ScAs, but on r²SCAN's bands not in Fe₂VAl.", "Doping only moves the Fermi level in the static crystal's bands, which is crude at 10²¹ per cm³. Phonon drag and polarons are left out, and whether the crystal can be so doped or so heated isn't calculated."], "caution": "Some of these results are doubtful; see the notes after them.", "structure": {"cell": {"a": 3.788, "b": 15.046, "c": 3.747}, "sites": [["Hf", "4c", 0, 0.1065, 0.25], ["Ge", "4c", 0, 0.4409, 0.25], ["Ge", "4c", 0, 0.7499, 0.25]], "relaxed_in": "r²SCAN", "starting_structure": "a measured one from the Crystallography Open Database"}, "values": {"seebeck_coefficient_microvolt_per_K": null}, "ground_state": {"method": "r²SCAN", "program": "dft", "energy_above_hull_meV_per_atom": 0, "magnetic_order": "none"}, "notes_on_the_results": {"notes": ["The interpolation misses further points by about 16 meV and puts a band edge 49 meV beyond every calculated level, which is more than our check allows. So the figures are only a guide, and aren't counted as this crystal's values.", "The undoped crystal's own electrons and holes change the coefficient by 10 μV/K or more up to 10²¹ per cm³ at 300 K, up to 10²¹ at 600 K and up to 10²¹ at 900 K, and the second set's often at heavier doping and lower temperature too. Those values, of which some even have their sign reversed, hang on the overlap, and on giving electrons and holes the same relaxation time.", "The bands have an overlap of 0.83 eV, against an overlap of 0.78 eV without spin–orbit coupling. A narrow gap or an overlap can change much with the method, and these results with it.", "Within 0.3 eV of their top, the valence bands have maxima at a point near k = (0.12, 1, 0) (2 valleys) and at a point near k = (0, 0, 0.11) (2 valleys, 0.14 eV lower). Here k is in the reciprocal axes of the conventional cell. Valleys with a barrier of under 15 meV between them count as one.", "BoltzTraP2 interpolated the bands from 813 k-points that symmetry leaves distinct, and misses further points in and around the overlap by about 16 meV.", "If the real crystal has a gap, even HSE06 may leave it too narrow or closed, since the structure was relaxed without one, which can move the bonds that set it.", "The undoped values hang on the overlap, and the coefficient above all on the assumption that electrons and holes have the same relaxation time. At 300 K the two sets disagree even in its sign, so the bands alone don't settle it.", "No doping that was calculated gives the coefficient the carriers' own sign, so they have no power factor."]}, "run_times": {"this_property": ["r²SCAN+SOC single point with band energies, 4 runs (6 atoms, 448 k-points): from 14 s (bands at 79 k-points) to 28 s (bands at 291 k-points) on 16 vCPUs (AMD EPYC), summing to 96 s.", "BoltzTraP2, band interpolation and Boltzmann transport (6 atoms, 7 bands, 813 irreducible k-points): 37 s on 4 vCPUs (Intel Xeon).", "BoltzTraP2, band interpolation and search for valleys (6 atoms, 7 bands, 813 irreducible k-points): 32 s on 4 vCPUs (Intel Xeon).", "Together these used 30 vCPU-minutes."]}}